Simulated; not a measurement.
{"formula": "NbFe2Ni", "space_group": "P4/mmm", "property": "magnetic ground state among collinear orders", "method": {"name": "r²SCAN", "program": "dft", "known_error": "On metals of V to Ni other than oxides and halides in our tests, it told rightly whether a magnet has a net moment or is an antiferromagnet in 82 of 96, made strong magnets' net moments 14% too large on average, and gave moments to 13 of 22 that have no magnetic order. Its competing phases and elements may have used any of our builds. Put on one zero, their energies agreed within 0.13 meV per atom in nine of ten, but about one magnetic run in fifty ended in another state."}, "notes": ["The moments are spins alone, and a site's is that within a sphere whose radius is about 0.4 of its atom's shortest bond.", "Moments that are too large can reverse the polarisation's sign, as they do in iron.", "r²SCAN puts the magnetic metals Cr, Fe and Co too low in energy beside many of their compounds, so one that has been made can seem unstable, most of all where that element is among its competing phases.", "In our tests r²SCAN made most magnetic metals' net moments too large, a few by over half. A weak moment can be several times too large, and even a large one may not be real."], "caution": "Some of these results are doubtful; see the notes after them.", "values": {"magnetic_order": "ferrimagnetic", "kind_of_order_is_decided_in_this_method": true, "net_moment_μB_per_formula_unit": 2.85, "magnetisation_T": 0.66, "site_moments_μB": {"Nb": -0.67, "Fe": 2.11, "Ni": -0.19}, "spin_polarisation_at_fermi_level_percent": -90, "list_of_orders": [{"order": "parallel spins on Fe with Nb opposed", "energy_meV_per_magnetic_atom": 0}, {"order": "spins opposed in none of the Fe–Fe pairs at 2.59 Å, none at 3.67 Å and half at 3.73 Å", "energy_meV_per_magnetic_atom": 66}, {"order": "spins opposed in none of the Fe–Fe pairs at 2.59 Å, none at 3.67 Å and all at 3.73 Å", "energy_meV_per_magnetic_atom": 117}, {"order": "spins opposed in half of the Fe–Fe pairs at 2.59 Å, half at 3.67 Å and none at 3.73 Å", "energy_meV_per_magnetic_atom": 132}, {"order": "spins opposed in all of the Fe–Fe pairs at 2.59 Å, none at 3.67 Å and none at 3.73 Å", "energy_meV_per_magnetic_atom": 181}]}, "structure": {"cell": {"a": 3.667, "c": 3.733}, "sites": [["Nb", "1a", 0, 0, 0], ["Fe", "2e", 0, 0.5, 0.5], ["Ni", "1c", 0.5, 0.5, 0]], "relaxed_in": "r²SCAN", "starting_structure": "a calculated one from the Alexandria database"}, "ground_state": {"method": "r²SCAN", "program": "dft", "energy_above_hull_meV_per_atom": 133}, "notes_on_the_results": {"notes": ["By their coarse meshes of k-points, the list's energies can be several meV off.", "The polarisation is averaged over about 0.1 eV, and is negative since it favours the minority spin.", "This is the lowest state found from 17 collinear starts. The list's distances and energies, per Fe, are from rougher runs with fewer k-points, on the structure relaxed from parallel spins. With the two compared states relaxed and with the full k-points, the best other state of short period whose large spins aren't parallel (spins opposed in none of the pairs at 2.59 Å, none at 3.67 Å and all at 3.73 Å) lies 100 meV per Fe higher. An order that turns over less often, as with two layers up and two down, or unevenly, as with one spin in four, lies closer to parallel spins, at +58 meV per Fe with the full k-points, but isn't counted as the best other state. The list leaves out further states, from +156 up."]}}